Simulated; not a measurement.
{"step": "H2O* + F* → HF* + OH*", "face": "Ru(0001)", "about": "Part of a network of reactions for the thermal atomic layer deposition of Ru on itself. The slab was cut from the crystal at rev-vdW-DF2's lattice (a = 2.711, c = 4.276 Å), and is 6.4 Å thick, with its lowest 50% of atoms held. In rev-vdW-DF2's tests of this slab with Cl, CO and an adatom, a finer k-mesh than the energies' moved an energy of adsorption by up to 0.01 eV (0.5%), a wider cell (where the site was the same) by 0.01 eV (0.6%), and more held layers by 0.07 eV (3.3%), where the percentages are of those energies' mean size.", "method": "Plane-wave PAW DFT in our DFT code. rev-vdW-DF2 made the structures and vibrations, from starts that learned potentials proposed, and r²SCAN+rVV10, optB88-vdW and RPBE are single points on those structures. optB88-vdW is close kin to rev-vdW-DF2, so their agreement shows little, and RPBE has no dispersion, so it binds large fragments too weakly. A star marks what is adsorbed. Each fragment is alone in its cell on a clean face, where a film that grows is crowded and rough. Energies are electronic, with no zero-point energy unless they say so. The slab is Ru64, with its lowest 32 atoms held, in a cell of 1.02 nm² by 22.5 Å, with a dipole correction. Its k-mesh is 2×2 shifted for structures and 3×3 shifted for energies, which are extrapolated from a Gaussian smearing of 0.2 eV. Each energy had a search for lower electronic states. rev-vdW-DF2's also tested for a magnet, and the other methods have spin only where it found one. Wavenumbers are with the slab held still, so by the reduced mass the stretch of a bond to one of its atoms is too low, by up to about half where that atom is much the lighter. Reactants and products are each at their lowest found, and apart, from runs that aren't among those timed here. Atoms count as bonded within 1.22 times the sum of their covalent radii plus 0.1 Å, and hollows of different stacking aren't told apart.", "search": "The learned potential PET-MAD began 18 scans and 40 guesses with the bonds half made, and refined the lowest, which it also tried at 24 other places. Another learned potential climbed from 32 copies of the lowest tops. DFT tried 3 of the lowest paths, and a lower one may exist. Moves between sites and conformers are taken to be faster than the step. One calculator jumped between all these structures, which is the likely cause of any warning on its trajectory's energy.", "known_errors": ["Against 15 barriers of small molecules on Ru, Rh, Ir and NiAl, derived from measurements (three are those of functionals that match molecular beams, one of them RPBE), the mean absolute error was 0.41 eV (46% of the mean size) in rev-vdW-DF2, 0.50 (55%) in r²SCAN+rVV10, 0.35 (39%) in optB88-vdW and 0.16 (18%) in RPBE. On average rev-vdW-DF2 put the 7 from the gas 0.56 eV (77%) too low, the 5 splittings on the surface 0.29 eV (31%) too low and the 3 recombinations 0.28 eV (22%) too high. In rev-vdW-DF2, 29 differences between them of over 0.2 eV (0.87 on average) were 58% off, and 86% had the right sign. So rev-vdW-DF2 missed our pass mark (0.2 eV and 25%, with differences under 50% off and 85% right in sign). RPBE met it. Trends between faces are barely tested. No measured case had a halogen, a precursor or a large ligand, or was on Mo or a silicide.", "A random 162 steps were searched again on PET-MAD alone, about three times as hard and from another seed. In rev-vdW-DF2 its top was over 0.1 eV lower (about 14% of a typical barrier) in 24, and that much higher in 11. Only 10 of the lower ones were converged saddles that lead to the products, and those were at most 0.5 eV lower.", "As a test of the program alone, VASP made r²SCAN+rVV10 single points on the same structures for 1099 steps of smaller fragments without spin. Its barriers differed from our DFT code's by a mean 0.004 eV (0.6% of their mean size), and by at most 0.03."], "outcome": "The top is a saddle that was converged on DFT's forces, with a negative curvature along its mode. DFT relaxations from its two sides gave the structures before and after it. Those could stop at 0.05 eV/Å, so either may be a shelf and no true minimum.", "top_above_the_reactants_eV": {"rev-vdW-DF2": 0.28, "r²SCAN+rVV10": 0.32, "optB88-vdW": 0.3, "RPBE": 0.32, "range": "0.04 eV, 13% of their mean size (0.04 eV without RPBE)"}, "reaction_energy_eV": {"rev-vdW-DF2": 0.26, "r²SCAN+rVV10": 0.32, "optB88-vdW": 0.29, "RPBE": 0.29, "range": "0.06 eV, 21% of their mean size (0.06 eV without RPBE)", "signs": "agree"}, "rates": {"about": "By transition-state theory, at kT/h over the highest in free energy of the top and the two sides, with no tunnelling, diffusion or count of equivalent paths. Where two fragments meet, a constant is per site, and is to be multiplied by both coverages. The adsorbate's atoms vibrate harmonically on a rigid slab, with imaginary modes and those under 50 cm⁻¹ raised to that, which understates the entropy of what is loosely bound.", "°C": [200, 300, 400], "forward": {"rev-vdW-DF2_zero_point_change_to_the_top_eV": -0.07, "rev-vdW-DF2_prefactor_over_the_top_at_300_°C_per_s": "2.6e+12", "log10_rate_constant_per_s": {"rev-vdW-DF2": [10.1, 10.5, 10.9], "r²SCAN+rVV10": [9.7, 10.2, 10.6], "optB88-vdW": [9.9, 10.3, 10.7], "RPBE": [9.7, 10.2, 10.6], "range": [0.4, 0.3, 0.3], "range_without_RPBE": [0.4, 0.3, 0.3]}}, "backward": {"rev-vdW-DF2_zero_point_change_to_the_top_eV": 0.0, "rev-vdW-DF2_prefactor_over_the_top_at_300_°C_per_s": "2.8e+12", "log10_rate_constant_per_s": {"rev-vdW-DF2": [12.2, 12.3, 12.3], "r²SCAN+rVV10": [12.5, 12.5, 12.5], "optB88-vdW": [12.3, 12.4, 12.4], "RPBE": [12.1, 12.2, 12.2], "range": [0.4, 0.3, 0.3], "range_without_RPBE": [0.3, 0.2, 0.2]}}}, "in_rev-vdW-DF2": {"apart": {"H2O*": "O to 1 Ru", "F*": "F to 3 Ru", "HF*": "no bond to the slab", "OH*": "O to 3 Ru"}, "along_the_path": {"before": {"eV_against_the_top_on_the_structures_mesh": -0.47, "parting_O1–H2_Å": 1.08, "forming_H2–F4_Å": 1.33, "bonded": "O to 2 Ru; F to 1 Ru"}, "top": {"eV_against_the_top_on_the_structures_mesh": 0.0, "parting_O1–H2_Å": 2.27, "forming_H2–F4_Å": 0.95, "bonded": "O to 3 Ru"}, "after": {"eV_against_the_top_on_the_structures_mesh": -0.13, "parting_O1–H2_Å": 2.79, "forming_H2–F4_Å": 0.96, "bonded": "O to 3 Ru"}}, "at_the_top": {"bonds_to_the_slab_Å": {"O1–Ru(s)": [2.19, 2.2, 2.24]}, "own_bonds_Å": {"O1–H3": 0.97, "H2–F4": 0.95}, "bader_charge_e": -0.58, "bader_charges_e": {"O1": -1.11, "H2": 0.68, "H3": 0.58, "F4": -0.72}, "work_function_eV": {"clean": 5.3, "with_it": 4.9}, "d_band_centre_of_the_bonded_atoms_when_clean_eV": -1.46, "largest_move_of_a_slab_atom_Å": 0.04, "wavenumbers_cm-1": "319i 75 90 118 169 217 403 431 459 581 3525 3622", "structure_Å": "O1 0.00 0.00 1.58; H2 0.68 2.05 2.28; H3 -0.14 -0.24 2.51; F4 0.21 2.84 2.54; Ru(s) 1.39 0.77 0.01; Ru(s) 0.03 -1.54 0.01; Ru(s) -1.33 0.76 0.01"}}, "notes_on_the_results": {"doubts": ["The minimum just before the top, with the reactants side by side, lies 0.19 eV below them apart, so the barrier from there is that much higher."]}, "run_times": ["a search for a fragment's poses with the learned potential PET-MAD (67 atoms): 61 s on 16 vCPUs (AMD EPYC).", "a search for a step's saddles with the learned potential PET-MAD (68 atoms): 1,232 s on 16 vCPUs (AMD EPYC).", "rev-vdW-DF2 search for a saddle and its ends in our DFT code, with the learned potential PET-MAD choosing the steps, 2 runs (68 atoms): 587 to 909 s each on 16 vCPUs (AMD EPYC).", "rev-vdW-DF2 relaxation of a slab in our DFT code (64 atoms): 29 s on 16 vCPUs (AMD EPYC).", "rev-vdW-DF2 single point on a slab in our DFT code, with a search for lower electronic states, 3 runs (64 to 68 atoms): 16 to 310 s each on 16 vCPUs (AMD EPYC).", "r²SCAN+rVV10 single point on a slab in our DFT code, with a search for lower electronic states, 2 runs (64 to 68 atoms): 130 to 178 s each on 16 vCPUs (AMD EPYC).", "optB88-vdW single point on a slab in our DFT code, with a search for lower electronic states, 2 runs (64 to 68 atoms): 32 to 64 s each on 16 vCPUs (AMD EPYC).", "RPBE single point on a slab in our DFT code, with a search for lower electronic states, 2 runs (64 to 68 atoms): 24 to 35 s each on 16 vCPUs (AMD EPYC).", "searches for saddles and their ends with a learned potential, and not DFT (68 atoms): 21 s on one shared H100.", "rev-vdW-DF2 force constants of an adsorbate by finite differences in our DFT code (68 atoms): 462 s on 16 vCPUs (AMD EPYC)."]}